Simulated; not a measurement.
{"formula": "MoB2", "space_group": "P6/mmm", "property": "surface energy and work function", "of": {"face": "(1 0 -1 0)", "termination": "half a plane of Mo, with B at 0.87 Å beneath it as cut"}, "method": {"name": "r²SCAN on a slab", "program": "dft", "known_error": "In our r²SCAN tests, work functions were 0.2 eV too low on average and up to 0.7 (37 faces of 16 crystals), and five elements' mean surface energies within 21% of measurement; compounds' are untested."}, "notes": ["The surface stress is rough: in our test on one face of a metal, it went from 0.8 to 1.9 N/m with the mesh and the thickness.", "The cut leaves half of one plane on each side, and a face that ends in a whole plane can have very different values.", "The slab is bare and stoichiometric. A learned potential (PET-OMat) chose its cut and starting positions, from which r²SCAN relaxed it. A reconstruction may have been missed, and no other thickness was tried.", "The remaining notes are on the crystal's structure and ground state.", "A real form can lie above another if it is made at high pressure or temperature. DFT can also misrank two forms, as r²SCAN puts rutile above anatase, and hcp Co above bcc."], "structure": {"cell": {"a": 3.017, "c": 3.324}, "sites": [["Mo", "1a", 0, 0, 0], ["B", "2d", "1/3", "2/3", 0.5]], "relaxed_in": "r²SCAN", "starting_structure": "a calculated one from the Materials Project", "slab": {"atoms": 36, "thickness_A": 15.7, "surface_cell": {"a": 3.02, "b": 6.65, "gamma": 90.0}}}, "values": {"surface_energy_J_per_m2": 1.89, "work_function_eV": 4.32, "tensile_surface_stress_averaged_over_directions_N_per_m": 3.6, "outer_atoms_move_out_from_slab_middle_A": {"Mo": -0.35}}, "ground_state": {"method": "r²SCAN", "program": "dft", "energy_above_hull_meV_per_atom": 178, "magnetic_order": "none"}, "notes_on_the_results": {"notes": ["The cut breaks 59.8 Mo–B (2.41 Å), 29.9 Mo–Mo (3.02 to 3.32 Å) and 10.0 B–B (1.74 Å) bonds per nm², for the two new faces together.", "The remaining notes are on the crystal's structure and ground state.", "The crystal lies 178 meV per atom above another structure of this formula, one from the Materials Project in space group R-3m."]}, "run_times": {"this_property": ["The learned potential PET-OMat, first guess at the structure, which DFT may not use (3 atoms): 11 s on 4 vCPUs (AMD EPYC).", "The learned potential PET-OMat, screening and relaxations of candidate slabs, 3 runs (at most 112 atoms): from 25 s (1 face) to 1.7 min (12 faces) on 16 vCPUs (AMD EPYC), summing to 2.5 min.", "r²SCAN relaxation in a fixed cell, 4 runs (cell with vacuum): from 9 s (15 atoms, 144 k-points, 5 steps) to 40 s (36 atoms, 72 k-points, 8 steps) on 16 vCPUs (AMD EPYC), summing to 1.7 min.", "r²SCAN single point, 4 runs: from 6 s (6 atoms, 3,960 k-points) to 43 s (36 atoms, 162 k-points, cell with vacuum) on 16 vCPUs (AMD EPYC), summing to 1.7 min.", "r²SCAN single point, 4 runs: from 9 s (3 atoms, 6,480 k-points) to 51 s (3 atoms, 10,368 k-points) on 4 vCPUs (AMD EPYC), summing to 2.0 min.", "Together these used 1.7 vCPU-hours.", "These runs were for 4 cuts of its faces together."]}}